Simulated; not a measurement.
{"formula": "CuIrS2", "space_group": "P1", "property": "Mössbauer parameters", "of": {"nucleus": "193Ir"}, "method": {"name": "r²SCAN", "program": "dft", "known_error": "These runs use's own PAW data, which differ from the ground state's."}, "notes": ["Spin–orbit coupling is left out, which can move the gradients at and beside Ir. In our tests it moved some heavy elements' by next to nothing, and Bi's in Bi₂Se₃ by over half.", "Where the asymmetry is near 1, the signs and Vzz's axis say little.", "The remaining notes are on the crystal's structure and ground state.", "r²SCAN puts Cu's and Ag's filled d levels too high, so such a compound's gap is typically 0.6 to 1.1 eV too narrow, and can close."], "values": {"sites": {"Ir1": {"isomer_shift_mm_per_s": -0.72, "quadrupole_splitting_mm_per_s": 2.0, "Vzz_1e21_V_per_m2": 11.6, "asymmetry": 0.87, "Vzz_axis": "at 44° to its shortest bond (to S)"}, "Ir2": {"isomer_shift_mm_per_s": -0.69, "quadrupole_splitting_mm_per_s": 1.64, "Vzz_1e21_V_per_m2": 10.4, "asymmetry": 0.33, "Vzz_axis": "at 68° to its shortest bond (to S)"}}, "mean_isomer_shift_mm_per_s": -0.7}, "structure": {"cell": {"a": 3.582, "b": 6.252, "c": 6.351, "alpha": 78.03, "beta": 74.27, "gamma": 89.84}, "sites": [["Cu", "1a", 0, 0, 0], ["Cu", "1a", 0.429, 0.3734, 0.9923], ["Ir", "1a", 0.2049, 0.3995, 0.4388], ["Ir", "1a", 0.6983, 0.8948, 0.4549], ["S", "1a", 0.1105, 0.0285, 0.6414], ["S", "1a", 0.3069, 0.7762, 0.2411], ["S", "1a", 0.6106, 0.5185, 0.6344], ["S", "1a", 0.8103, 0.2604, 0.2337]], "relaxed_in": "r²SCAN", "starting_structure": "a calculated one from the Alexandria database"}, "ground_state": {"method": "r²SCAN", "program": "dft", "energy_above_hull_meV_per_atom": 88, "magnetic_order": "none"}, "notes_on_the_results": {"notes": ["The parameters are for atoms at rest. Velocities are for the γ ray of 73 keV. The splitting has the sign of eQVzz, for the ground level's tabulated quadrupole moment Q of +751 mb (Stone, IAEA, INDC(NDS)-0833, 2021). A site's number counts its element's sites in the structure's order.", "By Löwdin's projections in the DFT code, Ir1's d orbitals hold 7.89 electrons, and dxy + dx²−y² − (dxz + dyz)/2 − dz² is −0.03, with z along the axis of Vzz; Ir2's d orbitals hold 7.88 electrons, and dxy + dx²−y² − (dxz + dyz)/2 − dz² is −0.05, with z along the axis of Vzz. These counts move charge from anions to cations, so they compare only between sites with like neighbours, and to about 0.03 electron. A positive imbalance makes Vzz more positive, but uneven p orbitals, which aren't counted, often outweigh it.", "The isomer shift is against Ir metal, from the density at the nucleus by a straight line that is fitted to the measured shifts of 7 sites. So few sites make the known error itself unsure, and five of them are complex ions, which we calculated in salts of our own choice."]}, "run_times": {"this_property": ["r²SCAN single point with electric field gradients (8 atoms, 320 k-points): 43 s on 4 vCPUs (Intel Xeon).", "r²SCAN single point (8 atoms, 320 k-points): 38 s on 16 vCPUs (Intel Xeon).", "Together these used 13 vCPU-minutes."]}}